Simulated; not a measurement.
{"formula": "NaYPuCl6", "space_group": "P-31c", "property": "Bader charges", "method": {"name": "r²SCAN+U (U = 1 eV on Pu), with Bader's analysis of the density", "program": "our DFT code", "known_error": "In our tests on over 100 crystals, our DFT code's and VASP's mean charges of an element differed by 0.01 e in the median, and by about 0.3 e at most, in perchlorates, where our DFT code's match a calculation with all the electrons."}, "notes": ["A Bader charge is not an oxidation state: in a salt it's usually smaller, and in an alloy it also counts how the atoms share the space.", "Our own script averages the atoms' charges, and gives any maximum of the density on a bond between two like atoms of a non-metal or metalloid to those atoms.", "The values leave out spin–orbit coupling.", "The remaining notes are on the crystal's structure and ground state.", "The ground state's two gaps alone don't show whether spin–orbit coupling has inverted the bands.", "With spin–orbit coupling a gap in r²SCAN+U is usually too narrow, unless the bands are inverted, so it needn't be nearer the real one than the gap without.", "r²SCAN+U can choose the wrong magnetic order, or give one to a crystal that really has none."], "caution": "The crystal's structure or ground state is in some doubt; see the notes after the results.", "values": {"mean_charges_e": {"Na": 0.89, "Y": 2.18, "Pu": 1.64, "Cl": -0.78}, "mean_basin_volumes_Å3": {"Na": 9.1, "Y": 14.1, "Pu": 25.0, "Cl": 34.6}}, "structure": {"cell": {"a": 6.948, "c": 12.38}, "sites": [["Na", "2c", "1/3", "2/3", 0.25], ["Y", "2d", "2/3", "1/3", 0.25], ["Pu", "2b", 0, 0, 0], ["Cl", "12i", 0.0149, 0.3558, 0.6292]], "relaxed_in": "r²SCAN+U (U = 1 eV on Pu)", "starting_structure": "a calculated one from the Alexandria database"}, "ground_state": {"method": "r²SCAN+U", "program": "our DFT code", "energy_above_hull_meV_per_atom": 21, "magnetic_order": "ferromagnetic", "kind_of_order_is_decided_in_this_method": false}, "notes_on_the_results": {"notes": ["The remaining notes are on the crystal's structure and ground state.", "The ground state's moments on plutonium are the spins alone, without the orbital moments that spin–orbit coupling brings. The real moments on plutonium, and their order, may be quite different, or they may vanish.", "The magnetic order is undecided, since the lowest states are too close to rank with confidence.", "The gap depends on the order: in r²SCAN+U and on the same k-points, another state, with opposed spins and no net moment, has a gap that is 0.07 eV wider."]}, "run_times": {"this_property": ["Our DFT code, r²SCAN+U single point with Bader charges (18 atoms, 96 k-points, spin-polarised): 80 s on 16 vCPUs (Intel Xeon)."]}}